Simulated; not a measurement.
{"material": "amorphous SiO₂/largely crystalline HfO₂ with an oxide layer of 75% Po and 25% La", "family": "dipole layers between amorphous silica and largely crystalline hafnia", "design": {"dopant": "La", "codopant": "Po", "share": 75}, "added_cations_1e14_per_cm2": {"La": 1.81, "Po": 5.44}, "method": "Learned potentials made this structure. NEP89 quenched the two films, and PET-MAD relaxed them, and then, with every mass set to 25 u, melted the middle of the stack at 5000 K, held it at 3200 K for 4.5 ps, cooled it to 1400 K in 9 ps and then to 100 K, and relaxed it. r²SCAN at 500 eV (PAW, Γ point, dipole correction) then relaxed it for up to 12 steps, towards 0.12 eV/Å. Atoms tagged 0 stayed where the potentials put them, and those tagged 2 moved as one body. The undoped stacks' and crystalline oxides' values were calculated beforehand in the DFT code, with the same PAW files. A threshold shift is the vacuum step of a blank, which is the same stack with a layer of HfO₂, less this stack's.", "check_against_measurements": "This method missed its check: for six elements, differences between mean shifts were 0.32 V off, where 0.25 was allowed and predicting no change gives 0.44. That supports a large change's direction, and not its size. The other quantities are unchecked. No measured shift was compared for Po.", "limits": "There is no silicon channel, gate metal or fixed charge, and the layer was put at the interface by hand. The potentials have no explicit long-range electrostatics. PET-MAD's energies favour large dipoles more than r²SCAN's do, so it probably exaggerates differences between layers. The slab's free faces can set its gap. The melt's height is fixed by an assumed volume for each oxide, which the added thickness mostly repeats.", "note": "This is one small glass. Its step scatters from glass to glass by 0.6 to 1.2 V, depending on the layer, so only the mean of many is a prediction. A state's shares are as the DFT code divides it among the atoms, and another division would give other shares.", "zero_of_the_shifts": "The blank only adds HfO₂ to HfO₂, which should shift nothing, yet its vacuum step lies 0.26 ± 0.05 V from that of the stack with no layer, for an unknown cause. So the zero of these shifts is unsure by about that much, and those from the blank were mostly more negative than the measured ones.", "threshold_shift_of_all_cells_V": {"mean": -0.697, "standard_error": 0.066, "cells": 127, "mean_from_the_stack_with_no_layer": -0.438}, "r2SCAN": {"vacuum_step_hafnia_less_silica_eV": -0.383, "slab_gap_eV": 2.978, "highest_filled_state_shares": {"Si": 0.0, "O": 0.95, "Hf": 0.05, "La": 0.0, "Po": 0.0}, "lowest_empty_state_shares": {"Si": 0.02, "O": 0.46, "Hf": 0.0, "La": 0.01, "Po": 0.51}, "threshold_shift_V": -1.639, "largest_force_left_eV_per_angstrom": 0.078, "dopants": {"La": {"effective_coordination_number": 5.13, "oxygen_bond_angstrom": 2.408, "share_of_its_oxygens_on_Si": 0.25, "share_of_its_oxygens_on_Hf": 0.75}, "Po": {"effective_coordination_number": 3.77, "oxygen_bond_angstrom": 2.084, "share_of_its_oxygens_on_Si": 0.41, "share_of_its_oxygens_on_Hf": 0.41}}, "Si_O_Si_bridges": 41, "oxygens_on_one_Si": 14, "O_O_bonds": 0}, "structure_from_the_learned_potentials": {"cell_angstrom": [10.5, 10.5, 30.0], "elements": "Si O Si O Si O Si Si O O O Si O Si O O O Si O O O O Si O Si O O O O Si O O O O O O Si Si Si Si Si O O O O O Si O O O O O O O O O Si O O O Si Si O O O Si O Si O O Si Si O O Hf Hf O O Hf O Hf O O O O Hf Hf O Hf O Hf O O Hf O O O O O Hf O Hf O O O O Hf O O O O Hf O O Hf O O Hf Hf O O Hf O Hf Hf O Hf O O O Hf O O O Hf O O O O O O Hf Hf O O La Po O La Po O O Po O O Po O O O O Po O O Po O O O", "tags": "01010000111111011111110110011001001011101000011110000010000101001101001012122112212112211222111221112121111122121111221112221212122122122212122211111111111111111111111", "positions_angstrom": [[3.743, 9.258, 7.447], [6.135, 7.495, 12.624], [0.996, 9.025, 6.605], [3.881, 1.493, 10.879], [5.669, 6.847, 7.613], [3.729, 0.395, 7.66], [1.188, 6.043, 6.286], [9.689, 3.949, 6.054], [10.482, 8.541, 14.885], [7.632, 3.752, 12.74], [2.056, 8.783, 13.134], [8.735, 1.176, 9.507], [0.589, 8.166, 10.41], [1.625, 3.74, 10.801], [6.398, 7.084, 9.038], [10.481, 5.903, 15.396], [5.514, 5.208, 13.23], [10.327, 7.378, 16.021], [0.456, 4.624, 10.076], [9.233, 10.358, 10.3], [4.971, 4.443, 15.891], [9.941, 9.194, 12.485], [3.985, 4.706, 6.407], [5.876, 3.263, 10.883], [2.338, 1.088, 11.128], [5.349, 4.508, 5.481], [6.988, 3.467, 7.315], [2.061, 1.223, 12.721], [2.014, 10.192, 10.452], [10.188, 5.199, 8.72], [9.614, 4.097, 7.682], [1.873, 2.572, 15.003], [8.946, 6.193, 9.004], [3.477, 3.138, 6.645], [4.298, 1.356, 16.535], [4.702, 2.614, 8.727], [6.844, 5.988, 12.671], [2.322, 2.658, 13.478], [4.432, 2.896, 10.28], [4.295, 1.884, 7.343], [7.228, 2.67, 11.617], [2.595, 9.152, 6.297], [4.532, 5.652, 7.657], [8.241, 4.316, 5.349], [0.747, 9.041, 8.216], [3.214, 4.025, 10.435], [9.708, 8.929, 10.901], [8.362, 8.067, 10.628], [4.003, 7.669, 14.829], [8.18, 1.117, 6.311], [0.695, 7.567, 5.938], [9.844, 1.242, 8.32], [0.072, 10.287, 6.117], [0.232, 5.026, 5.468], [1.379, 2.186, 10.381], [2.716, 5.594, 5.882], [6.854, 4.629, 6.163], [5.634, 1.477, 6.53], [7.288, 1.22, 8.721], [8.498, 2.358, 10.608], [9.772, 1.103, 6.669], [0.529, 8.274, 13.341], [5.046, 8.304, 7.11], [3.22, 8.6, 8.84], [7.317, 5.756, 11.114], [7.731, 6.751, 9.923], [6.85, 6.189, 6.673], [1.713, 8.95, 9.494], [0.929, 5.877, 7.897], [10.278, 2.436, 5.87], [8.279, 6.359, 17.612], [7.044, 1.832, 7.225], [9.35, 3.452, 14.937], [2.986, 3.058, 22.638], [2.201, 1.469, 16.682], [1.737, 6.55, 24.225], [5.84, 4.804, 24.649], [4.694, 9.608, 12.733], [3.106, 10.041, 20.515], [0.591, 4.801, 24.651], [1.738, 3.052, 24.225], [3.907, 1.339, 21.078], [8.235, 3.052, 22.639], [4.609, 10.246, 19.155], [9.623, 10.033, 18.859], [9.649, 8.3, 23.121], [6.987, 3.052, 24.225], [4.469, 6.728, 18.91], [3.156, 3.119, 20.365], [0.593, 8.301, 24.645], [4.4, 8.304, 23.12], [5.514, 10.054, 22.835], [4.13, 4.812, 21.073], [9.318, 3.23, 16.865], [1.096, 3.022, 20.365], [0.593, 1.303, 24.648], [8.234, 6.555, 22.638], [9.403, 1.243, 20.991], [2.48, 8.388, 19.37], [5.561, 8.408, 19.059], [3.034, 4.806, 24.597], [8.047, 6.496, 20.527], [0.263, 6.549, 22.835], [5.222, 8.801, 17.038], [6.929, 9.948, 14.722], [4.267, 8.332, 21.011], [8.198, 10.01, 20.374], [9.488, 8.305, 20.901], [0.265, 3.053, 22.834], [2.984, 10.052, 22.637], [6.726, 1.306, 12.37], [9.65, 4.8, 23.122], [7.952, 4.864, 17.126], [7.002, 4.773, 20.165], [0.311, 1.38, 19.329], [0.571, 7.849, 17.359], [8.284, 1.306, 24.596], [1.736, 10.051, 24.222], [0.5, 8.354, 19.324], [1.138, 10.245, 20.258], [9.309, 2.996, 19.061], [9.65, 1.303, 23.121], [5.842, 1.302, 24.65], [6.986, 6.553, 24.224], [8.055, 3.094, 20.58], [3.035, 8.302, 24.595], [3.073, 6.524, 20.353], [3.034, 1.304, 24.59], [6.958, 8.271, 20.609], [8.281, 4.804, 24.593], [4.4, 4.804, 23.122], [9.429, 4.832, 21.029], [8.285, 8.303, 24.597], [8.234, 10.054, 22.639], [0.452, 4.732, 19.404], [5.514, 3.053, 22.836], [2.985, 6.553, 22.638], [5.843, 8.305, 24.648], [7.149, 9.796, 18.556], [0.261, 10.052, 22.835], [2.364, 10.083, 16.196], [4.402, 1.302, 23.119], [6.988, 10.053, 24.226], [5.514, 6.555, 22.834], [8.714, 7.472, 16.507], [5.428, 4.916, 18.043], [3.867, 7.684, 12.863], [0.405, 6.748, 12.885], [8.606, 10.214, 16.622], [4.308, 9.715, 15.554], [4.784, 2.918, 19.034], [2.532, 4.804, 19.215], [5.648, 3.464, 14.319], [0.115, 1.441, 17.187], [6.982, 1.39, 20.163], [9.784, 4.996, 13.636], [2.321, 1.591, 18.713], [3.886, 3.06, 13.356], [6.983, 6.893, 18.425], [0.378, 4.276, 17.528], [5.779, 1.244, 18.292], [7.819, 1.776, 16.904], [1.532, 3.768, 12.467], [6.802, 9.725, 12.759], [9.351, 6.36, 18.874], [1.034, 6.56, 20.217], [8.072, 6.169, 13.733]]}, "structure_after_r2SCAN": {"cell_angstrom": [10.5, 10.5, 30.0], "elements": "Si O Si O Si O Si Si O O O Si O Si O O O Si O O O O Si O Si O O O O Si O O O O O O Si Si Si Si Si O O O O O Si O O O O O O O O O Si O O O Si Si O O O Si O Si O O Si Si O O Hf Hf O O Hf O Hf O O O O Hf Hf O Hf O Hf O O Hf O O O O O Hf O Hf O O O O Hf O O O O Hf O O Hf O O Hf Hf O O Hf O Hf Hf O Hf O O O Hf O O O Hf O O O O O O Hf Hf O O La Po O La Po O O Po O O Po O O O O Po O O Po O O O", "tags": "01010000111111011111110110011001001011101000011110000010000101001101001012122112212112211222111221112121111122121111221112221212122122122212122211111111111111111111111", "positions_angstrom": [[3.743, 9.258, 7.447], [5.967, 7.493, 12.607], [0.996, 9.025, 6.605], [3.866, 1.493, 10.901], [5.669, 6.847, 7.613], [3.729, 0.395, 7.66], [1.188, 6.043, 6.286], [9.689, 3.949, 6.054], [10.16, 8.534, 14.915], [7.68, 3.744, 12.705], [1.894, 8.795, 13.334], [8.734, 1.165, 9.507], [0.584, 8.166, 10.422], [1.61, 3.728, 10.805], [6.398, 7.084, 9.038], [10.219, 5.953, 15.518], [5.438, 5.153, 13.211], [9.949, 7.426, 16.095], [0.454, 4.616, 10.064], [9.224, 10.333, 10.277], [4.805, 4.374, 15.92], [9.863, 9.189, 12.491], [3.985, 4.706, 6.407], [5.865, 3.242, 10.901], [2.324, 1.081, 11.153], [5.349, 4.508, 5.481], [6.988, 3.467, 7.315], [1.999, 1.213, 12.734], [2.028, 10.173, 10.478], [10.188, 5.199, 8.72], [9.614, 4.097, 7.682], [1.541, 2.612, 14.966], [8.946, 6.193, 9.004], [3.477, 3.138, 6.645], [3.816, 1.338, 16.557], [4.702, 2.614, 8.727], [6.719, 6.02, 12.656], [2.192, 2.655, 13.51], [4.426, 2.886, 10.286], [4.295, 1.884, 7.343], [7.232, 2.656, 11.629], [2.595, 9.152, 6.297], [4.532, 5.652, 7.657], [8.241, 4.316, 5.349], [0.747, 9.041, 8.216], [3.204, 4.012, 10.443], [9.685, 8.916, 10.911], [8.346, 8.047, 10.639], [3.91, 7.659, 14.839], [8.18, 1.117, 6.311], [0.695, 7.567, 5.938], [9.844, 1.242, 8.32], [0.072, 10.287, 6.117], [0.232, 5.026, 5.468], [1.375, 2.172, 10.381], [2.716, 5.594, 5.882], [6.854, 4.629, 6.163], [5.634, 1.477, 6.53], [7.288, 1.22, 8.721], [8.498, 2.333, 10.61], [9.772, 1.103, 6.669], [0.354, 8.25, 13.435], [5.046, 8.304, 7.11], [3.22, 8.6, 8.84], [7.243, 5.768, 11.116], [7.719, 6.738, 9.929], [6.85, 6.189, 6.673], [1.707, 8.95, 9.5], [0.929, 5.877, 7.897], [10.278, 2.436, 5.87], [7.823, 6.444, 17.677], [7.044, 1.832, 7.225], [8.833, 3.585, 15.076], [2.497, 3.133, 22.727], [1.711, 1.523, 16.713], [1.249, 6.625, 24.314], [5.352, 4.879, 24.737], [4.513, 9.633, 12.721], [2.64, 10.106, 20.624], [0.102, 4.876, 24.74], [1.249, 3.127, 24.314], [3.428, 1.418, 21.147], [7.747, 3.126, 22.728], [4.139, 10.312, 19.265], [9.149, 10.112, 18.956], [9.16, 8.375, 23.209], [6.499, 3.128, 24.314], [3.99, 6.809, 18.991], [2.699, 3.203, 20.453], [0.104, 8.376, 24.734], [3.911, 8.379, 23.209], [5.026, 10.129, 22.924], [3.666, 4.886, 21.147], [8.811, 3.282, 16.995], [0.637, 3.074, 20.437], [0.104, 1.378, 24.736], [7.746, 6.63, 22.727], [8.926, 1.317, 21.069], [2.001, 8.457, 19.471], [5.076, 8.482, 19.139], [2.545, 4.881, 24.686], [7.588, 6.587, 20.625], [-0.225, 6.624, 22.924], [4.698, 8.94, 17.116], [6.619, 10.016, 14.756], [3.797, 8.396, 21.092], [7.718, 10.098, 20.463], [9.008, 8.38, 20.982], [-0.223, 3.128, 22.923], [2.495, 10.127, 22.726], [6.726, 1.286, 12.374], [9.162, 4.875, 23.21], [7.495, 4.934, 17.24], [6.548, 4.86, 20.216], [-0.15, 1.448, 19.405], [0.112, 7.974, 17.447], [7.796, 1.381, 24.685], [1.248, 10.126, 24.311], [0.03, 8.435, 19.427], [0.678, 10.339, 20.34], [8.827, 3.041, 19.147], [9.162, 1.378, 23.21], [5.353, 1.377, 24.739], [6.497, 6.628, 24.312], [7.579, 3.173, 20.676], [2.546, 8.378, 24.684], [2.593, 6.598, 20.452], [2.545, 1.379, 24.679], [6.485, 8.341, 20.675], [7.793, 4.879, 24.682], [3.911, 4.879, 23.21], [8.958, 4.899, 21.103], [7.796, 8.378, 24.686], [7.745, 10.129, 22.728], [-0.014, 4.795, 19.491], [5.025, 3.128, 22.925], [2.496, 6.628, 22.727], [5.354, 8.38, 24.736], [6.669, 9.897, 18.628], [-0.227, 10.126, 22.924], [1.84, 10.123, 16.245], [3.913, 1.378, 23.208], [6.499, 10.128, 24.315], [5.025, 6.63, 22.922], [8.315, 7.485, 16.516], [4.975, 5.002, 18.135], [3.675, 7.726, 12.918], [0.274, 6.726, 12.97], [8.17, 10.262, 16.747], [3.784, 9.797, 15.624], [4.292, 2.998, 19.069], [2.05, 4.883, 19.304], [5.548, 3.478, 14.374], [-0.391, 1.483, 17.21], [6.494, 1.489, 20.222], [9.588, 4.982, 13.781], [1.828, 1.667, 18.712], [3.785, 2.955, 13.518], [6.509, 7.014, 18.425], [-0.088, 4.29, 17.617], [5.297, 1.3, 18.384], [7.284, 1.832, 17.009], [1.489, 3.77, 12.458], [6.589, 9.73, 12.82], [8.883, 6.457, 18.945], [0.556, 6.635, 20.302], [7.95, 6.202, 13.711]]}, "run_times": ["melt and quench of 2 cells with the learned potential PET-MAD, 64 runs (167 atoms): 2,121 to 5,614 s each on 4 vCPUs (AMD EPYC, Intel Xeon).", "r²SCAN relaxation, 128 runs (167 atoms): 525 to 2,650 s each on 16 vCPUs (AMD EPYC, Intel Xeon).", "HSE06 single point, 4 runs (167 atoms): 605 to 1,013 s each on 16 vCPUs (AMD EPYC)."]}